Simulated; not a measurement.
{"formula": "C5H8AgBrN2", "space_group": "C2/m", "property": "lattice thermal conductivity", "of": {"temperature_K": 300}, "method": {"name": "harmonic phonons by finite displacements in r²SCAN+rVV10", "program": "Our DFT code for the forces and phonopy 4.13 for the interpolation, with our own scripts for the force constants and sums", "known_error": "In our tests of r²SCAN, 11 of 136 crystals with a measured structure had an imaginary mode, and in 7 crystals whose lowest mode was at 20i to 73i cm⁻¹, VASP's lay within 9 cm⁻¹ of it."}, "notes": ["Wavevectors q are in the reciprocal axes of the conventional cell.", "The remaining notes are on the crystal's structure and ground state.", "r²SCAN+rVV10 puts Cu's and Ag's filled d levels too high, so such a compound's gap is typically 0.6 to 1.1 eV too narrow, and can close."], "caution": "Some of these results are doubtful; see the notes after them.", "structure": {"cell": {"a": 15.533, "b": 6.142, "c": 8.185, "beta": 109.84}, "sites": [["Ag", "2a", 0, 0, 0], ["Ag", "2b", 0, 0.5, 0], ["C", "4i", 0.1022, 0, 0.6791], ["C", "4i", 0.1329, 0, -0.0033], ["C", "4i", 0.2117, 0, 0.3149], ["C", "4i", 0.2566, 0, 0.9122], ["C", "4i", 0.2871, 0, 0.0885], ["N", "4i", 0.1625, 0, 0.8593], ["N", "4i", 0.2105, 0, 0.1368], ["H", "4i", 0.1438, 0, 0.5957], ["H", "4i", 0.2825, 0, 0.4024], ["H", "4i", 0.2936, 0, 0.8219], ["H", "4i", 0.3557, 0, 0.1817], ["H", "8j", 0.0591, 0.1452, 0.6529], ["H", "8j", 0.1765, 0.1448, 0.3377], ["Br", "4i", 0.4436, 0, 0.6776]], "relaxed_in": "r²SCAN+rVV10", "starting_structure": "a measured one from the Crystallography Open Database"}, "values": {"conductivity_W_per_m_K": null}, "ground_state": {"method": "r²SCAN+rVV10", "program": "our DFT code", "energy_above_hull_meV_per_atom": 223, "magnetic_order": "none"}, "notes_on_the_results": {"notes": ["No conductivity was calculated, since the Boltzmann equation needs every phonon to be real.", "There are imaginary modes at 6 of the 6 wavevectors that were calculated. The lowest calculated mode is 95i cm⁻¹ at q = (1, 0, 1/2). It has 98% of its kinetic energy on H. H moves furthest. So the crystal would distort at 0 K, unless zero-point motion prevents it. Heat can make such a structure stable, which harmonic phonons can't show.", "The remaining notes are on the crystal's structure and ground state.", "Its volume ends 6% smaller than in the measured structure from which it began. The calculation leaves out thermal and zero-point expansion."]}, "run_times": {"this_property": ["Our DFT code, r²SCAN+rVV10 single point, 273 runs: from 9 s (34 atoms, 48 k-points) to 51 s (68 atoms, 24 k-points) on 16 vCPUs, summing to 2.0 h.", "Our DFT code, r²SCAN DFPT permittivity and Born charges with their ground state (34 atoms, 36 k-points, further k-points of its own for the field's response): 38 s on 16 vCPUs (Intel Xeon).", "phonopy, phonon spectrum and thermal properties from given force constants (34 atoms): 18 s on 4 vCPUs (AMD EPYC).", "phonopy, phonon density of states from given force constants (34 atoms): 8 s on 4 vCPUs (AMD EPYC).", "Together these used 33 vCPU-hours."]}}